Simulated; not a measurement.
{"material": "amorphous SiO₂/largely crystalline HfO₂ with an oxide layer of 50% Al and 50% Y", "family": "dipole layers between amorphous silica and largely crystalline hafnia", "design": {"dopant": "Y", "codopant": "Al", "share": 50}, "added_cations_1e14_per_cm2": {"Al": 3.63, "Y": 3.63}, "method": "Learned potentials made this structure. NEP89 quenched the two films, and PET-MAD relaxed them, and then, with every mass set to 25 u, melted the middle of the stack at 5000 K, held it at 3200 K for 4.5 ps, cooled it to 1400 K in 9 ps and then to 100 K, and relaxed it. r²SCAN at 500 eV (PAW, Γ point, dipole correction) then relaxed it for up to 12 steps, towards 0.12 eV/Å. Atoms tagged 0 stayed where the potentials put them, and those tagged 2 moved as one body. The undoped stacks' and crystalline oxides' values were calculated beforehand in the DFT code, with the same PAW files. A threshold shift is the vacuum step of a blank, which is the same stack with a layer of HfO₂, less this stack's.", "check_against_measurements": "This method missed its check: for six elements, differences between mean shifts were 0.32 V off, where 0.25 was allowed and predicting no change gives 0.44. That supports a large change's direction, and not its size. The other quantities are unchecked. Measured with Al alone, in other stacks: +40 mV for each 10¹⁴/cm² (Suarez-Segovia et al., IEEE Electron Device Letters), and +0.12 V for 0.56 nm of its oxide (Zheng et al., IEEE Transactions on Electron Devices, 2022). Measured with Y alone, in other stacks: −0.14 V for 0.1 nm of its oxide, and −0.22 V for 0.7 nm (Zheng et al., IEEE Transactions on Electron Devices, 2022).", "limits": "There is no silicon channel, gate metal or fixed charge, and the layer was put at the interface by hand. The potentials have no explicit long-range electrostatics. PET-MAD's energies favour large dipoles more than r²SCAN's do, so it probably exaggerates differences between layers. The slab's free faces can set its gap. The melt's height is fixed by an assumed volume for each oxide, which the added thickness mostly repeats.", "note": "This is one small glass. Its step scatters from glass to glass by 0.6 to 1.2 V, depending on the layer, so only the mean of many is a prediction. A state's shares are as the DFT code divides it among the atoms, and another division would give other shares.", "zero_of_the_shifts": "The blank only adds HfO₂ to HfO₂, which should shift nothing, yet its vacuum step lies 0.26 ± 0.05 V from that of the stack with no layer, for an unknown cause. So the zero of these shifts is unsure by about that much, and those from the blank were mostly more negative than the measured ones. This layer's mean shift is negative from the blank and positive from the stack with no layer, so the calculation doesn't show which way it moves a threshold.", "threshold_shift_of_all_cells_V": {"mean": -0.181, "standard_error": 0.07, "cells": 128, "mean_from_the_stack_with_no_layer": 0.084}, "r2SCAN": {"vacuum_step_hafnia_less_silica_eV": -0.367, "slab_gap_eV": 4.206, "highest_filled_state_shares": {"O": 0.94, "Si": 0.01, "Hf": 0.03, "Al": 0.01, "Y": 0.02}, "lowest_empty_state_shares": {"O": 0.57, "Si": 0.09, "Hf": 0.31, "Al": 0.01, "Y": 0.02}, "threshold_shift_V": -0.631, "largest_force_left_eV_per_angstrom": 0.859, "dopants": {"Al": {"effective_coordination_number": 4.5, "oxygen_bond_angstrom": 1.841, "share_of_its_oxygens_on_Si": 0.07, "share_of_its_oxygens_on_Hf": 0.8}, "Y": {"effective_coordination_number": 5.07, "oxygen_bond_angstrom": 2.262, "share_of_its_oxygens_on_Si": 0.55, "share_of_its_oxygens_on_Hf": 0.4}}, "Si_O_Si_bridges": 41, "oxygens_on_one_Si": 13, "O_O_bonds": 0}, "structure_from_the_learned_potentials": {"cell_angstrom": [10.5, 10.5, 29.0], "elements": "O O Si Si Si Si O Si O O O Si O O O O O O O O Si Si Si Si O O O O O O O Si O O O O O O Si O Si O O O Si Si Si Si O O Si Si Si O O O Si O O O O O O Si Si Si O O O O O O Hf O O O Hf O Hf O O Hf Hf O Hf O O O O Hf O Hf Hf O O O O O O O O O O O O O O O O Hf O O Hf Hf O Hf O O O O Hf Hf Hf O Hf Hf Hf Hf O O O O O O Hf O O O O Hf Hf O O Hf Al Al O Y O O O Y O Al O O O O Y O Y O Al O", "tags": "01000011111001110101001001000010001001101101101111101111101100010011000011211122222122212221112211222121211111121222211212121221121122211211212111111111111111111111", "positions_angstrom": [[1.488, 1.186, 7.053], [3.442, 1.446, 9.919], [5.208, 3.607, 6.397], [2.001, 6.512, 8.618], [0.108, 1.765, 7.747], [2.524, 10.424, 6.827], [0.796, 3.854, 10.898], [6.714, 4.353, 11.811], [6.364, 7.839, 13.911], [5.818, 0.418, 13.1], [6.577, 3.987, 10.211], [10.142, 4.735, 8.047], [2.964, 9.984, 8.346], [10.223, 8.721, 9.911], [4.741, 9.917, 10.645], [5.283, 5.011, 12.317], [0.076, 7.246, 5.253], [8.017, 5.394, 11.797], [6.92, 10.474, 6.266], [4.134, 6.461, 14.553], [5.449, 0.636, 6.599], [6.545, 5.991, 6.539], [3.873, 4.743, 11.525], [3.738, 6.014, 6.262], [5.057, 3.62, 8.013], [2.639, 3.428, 16.466], [7.717, 6.801, 5.783], [5.443, 2.107, 5.92], [2.614, 6.814, 5.429], [1.752, 9.341, 5.895], [2.037, 7.306, 10.019], [5.653, 4.68, 9.077], [9.348, 0.839, 7.238], [1.266, 7.563, 7.622], [8.23, 7.225, 9.95], [9.539, 5.99, 7.227], [3.376, 6.123, 7.847], [3.327, 0.593, 12.522], [0.902, 5.005, 12.027], [9.103, 8.836, 6.368], [4.627, 10.1, 12.317], [0.2, 1.778, 9.34], [10.342, 3.314, 7.267], [9.322, 2.2, 11.593], [7.596, 6.13, 16.267], [9.23, 7.217, 6.183], [2.926, 1.735, 11.423], [4.79, 7.899, 14.396], [4.312, 5.11, 9.991], [9.165, 4.741, 9.394], [0.183, 2.354, 10.848], [4.172, 0.146, 9.224], [0.756, 7.891, 10.845], [8.746, 6.365, 15.108], [0.122, 4.652, 13.343], [2.481, 5.472, 12.026], [8.892, 5.885, 10.521], [7.96, 9.428, 8.463], [1.33, 1.497, 11.643], [7.969, 9.706, 11.039], [6.523, 4.466, 5.971], [3.907, 4.44, 5.834], [3.986, 0.092, 6.08], [8.56, 8.844, 9.861], [1.427, 7.761, 6.005], [8.323, 10.082, 7.036], [6.753, 4.91, 15.644], [4.158, 8.798, 13.145], [5.176, 6.732, 6.072], [1.083, 5.178, 8.658], [6.45, 5.825, 8.189], [5.37, 0.556, 8.219], [7.767, 1.258, 19.62], [9.149, 9.887, 13.651], [7.633, 4.206, 21.924], [9.162, 8.018, 19.275], [6.032, 9.418, 17.225], [0.706, 5.793, 18.074], [7.634, 7.987, 23.303], [0.639, 6.74, 21.722], [4.134, 4.212, 21.934], [5.884, 5.322, 22.208], [4.132, 7.99, 23.309], [5.44, 0.75, 16.472], [5.884, 0.078, 22.216], [0.634, 4.211, 21.934], [9.384, 1.441, 23.696], [3.514, 3.174, 11.798], [2.383, 1.446, 23.703], [4.134, 2.742, 23.327], [5.884, 1.443, 23.694], [1.275, 7.05, 19.404], [9.663, 9.553, 18.127], [0.084, 1.2, 14.982], [2.384, 9.138, 23.74], [2.384, 3.89, 23.747], [3.128, 7.582, 18.725], [9.222, 5.401, 20.067], [9.38, 3.886, 23.745], [0.637, 9.465, 21.924], [4.126, 1.493, 21.74], [7.15, 10.026, 15.366], [2.382, 6.696, 23.687], [5.906, 0.634, 20.129], [7.632, 1.488, 21.738], [4.872, 2.584, 15.06], [2.6, 2.615, 19.957], [4.332, 2.532, 18.192], [6.022, 7.834, 18.754], [0.891, 2.238, 16.488], [7.148, 3.195, 12.789], [4.122, 6.741, 21.723], [8.092, 8.348, 14.671], [0.636, 7.988, 23.308], [5.886, 9.134, 23.735], [2.384, 0.084, 22.221], [7.634, 9.461, 21.917], [9.412, 9.389, 16.166], [8.645, 2.862, 19.032], [4.132, 9.465, 21.924], [2.726, 9.224, 17.091], [0.634, 2.741, 23.328], [2.822, 4.072, 18.547], [9.385, 6.691, 23.675], [0.828, 1.584, 19.7], [9.384, 5.322, 22.208], [2.383, 5.328, 22.212], [4.029, 1.083, 19.576], [4.265, 5.346, 17.82], [5.887, 3.888, 23.746], [5.871, 5.682, 20.076], [2.222, 0.16, 20.046], [5.882, 6.694, 23.674], [0.636, 1.493, 21.741], [7.634, 2.739, 23.324], [1.033, 8.761, 18.182], [9.506, 0.32, 20.083], [9.382, 9.131, 23.733], [7.686, 10.381, 18.141], [7.627, 6.734, 19.613], [9.385, 0.078, 22.217], [4.291, 10.01, 18.269], [7.632, 6.735, 21.72], [9.652, 4.458, 18.27], [8.951, 0.382, 15.192], [6.141, 1.207, 14.897], [0.168, 0.886, 17.865], [8.737, 4.002, 14.364], [2.571, 0.831, 16.649], [1.903, 9.022, 15.34], [9.81, 3.618, 16.315], [7.905, 0.863, 12.357], [8.06, 5.7, 17.77], [4.655, 6.642, 19.064], [0.839, 3.231, 18.43], [7.102, 7.673, 16.438], [10.45, 6.318, 11.201], [2.416, 5.425, 20.056], [1.189, 10.058, 13.721], [1.104, 8.565, 12.201], [4.543, 4.731, 15.658], [7.895, 1.768, 14.708], [4.038, 1.871, 16.518], [4.569, 8.651, 15.895]]}, "structure_after_r2SCAN": {"cell_angstrom": [10.5, 10.5, 29.0], "elements": "O O Si Si Si Si O Si O O O Si O O O O O O O O Si Si Si Si O O O O O O O Si O O O O O O Si O Si O O O Si Si Si Si O O Si Si Si O O O Si O O O O O O Si Si Si O O O O O O Hf O O O Hf O Hf O O Hf Hf O Hf O O O O Hf O Hf Hf O O O O O O O O O O O O O O O O Hf O O Hf Hf O Hf O O O O Hf Hf Hf O Hf Hf Hf Hf O O O O O O Hf O O O O Hf Hf O O Hf Al Al O Y O O O Y O Al O O O O Y O Y O Al O", "tags": "01000011111001110101001001000010001001101101101111101111101100010011000011211122222122212221112211222121211111121222211212121221121122211211212111111111111111111111", "positions_angstrom": [[1.488, 1.186, 7.053], [3.573, 1.488, 9.92], [5.208, 3.607, 6.397], [2.001, 6.512, 8.618], [0.108, 1.765, 7.747], [2.524, 10.424, 6.827], [0.992, 3.863, 10.79], [6.798, 4.235, 11.736], [6.488, 7.696, 13.578], [6.043, 0.252, 12.929], [6.631, 3.954, 10.132], [10.142, 4.735, 8.047], [2.964, 9.984, 8.346], [10.208, 8.703, 9.948], [4.742, 9.829, 10.567], [5.425, 4.953, 12.281], [0.076, 7.246, 5.253], [8.129, 5.249, 11.796], [6.92, 10.474, 6.266], [4.312, 6.283, 14.304], [5.449, 0.636, 6.599], [6.545, 5.991, 6.539], [3.982, 4.75, 11.537], [3.738, 6.014, 6.262], [5.057, 3.62, 8.013], [2.948, 3.153, 16.053], [7.717, 6.801, 5.783], [5.443, 2.107, 5.92], [2.614, 6.814, 5.429], [1.752, 9.341, 5.895], [2.052, 7.323, 10.0], [5.653, 4.68, 9.077], [9.348, 0.839, 7.238], [1.266, 7.563, 7.622], [8.27, 7.136, 9.942], [9.539, 5.99, 7.227], [3.376, 6.123, 7.847], [3.536, 0.59, 12.498], [1.071, 4.994, 11.945], [9.103, 8.836, 6.368], [4.774, 10.028, 12.228], [0.136, 1.773, 9.354], [10.342, 3.314, 7.267], [9.554, 2.351, 11.768], [7.952, 5.937, 15.892], [9.23, 7.217, 6.183], [3.071, 1.739, 11.438], [4.973, 7.717, 14.202], [4.364, 5.132, 9.998], [9.205, 4.687, 9.398], [0.34, 2.379, 10.856], [4.172, 0.146, 9.224], [0.789, 7.899, 10.859], [9.014, 6.199, 14.674], [0.373, 4.551, 13.258], [2.613, 5.527, 11.97], [8.968, 5.823, 10.532], [7.96, 9.428, 8.463], [1.492, 1.482, 11.561], [7.84, 9.592, 10.948], [6.523, 4.466, 5.971], [3.907, 4.44, 5.834], [3.986, 0.092, 6.08], [8.545, 8.762, 9.834], [1.427, 7.761, 6.005], [8.323, 10.082, 7.036], [7.088, 4.703, 15.317], [4.22, 8.775, 13.114], [5.176, 6.732, 6.072], [1.083, 5.178, 8.658], [6.45, 5.825, 8.189], [5.37, 0.556, 8.219], [8.218, 1.04, 19.234], [9.221, 9.697, 13.276], [8.126, 3.944, 21.537], [9.377, 7.86, 18.885], [6.406, 9.208, 16.943], [1.315, 5.367, 17.702], [8.127, 7.724, 22.916], [1.132, 6.478, 21.334], [4.627, 3.949, 21.546], [6.377, 5.06, 21.82], [4.625, 7.727, 22.922], [5.738, 0.513, 16.171], [6.377, -0.184, 21.829], [1.127, 3.948, 21.546], [9.876, 1.179, 23.309], [3.616, 3.19, 11.838], [2.876, 1.183, 23.316], [4.626, 2.479, 22.94], [6.377, 1.181, 23.306], [1.635, 6.68, 19.106], [10.042, 9.287, 17.706], [0.388, 0.875, 14.656], [2.877, 8.876, 23.353], [2.877, 3.628, 23.359], [3.51, 7.321, 18.445], [9.806, 5.227, 19.642], [9.873, 3.624, 23.358], [1.13, 9.202, 21.536], [4.619, 1.23, 21.353], [7.462, 9.799, 15.12], [2.875, 6.433, 23.3], [6.374, 0.425, 19.728], [8.125, 1.226, 21.351], [5.227, 2.38, 14.746], [2.987, 2.411, 19.602], [4.608, 2.29, 17.753], [6.393, 7.567, 18.443], [1.236, 1.965, 16.096], [7.171, 2.983, 12.595], [4.615, 6.478, 21.336], [8.284, 8.149, 14.253], [1.129, 7.726, 22.921], [6.379, 8.872, 23.348], [2.877, -0.178, 21.834], [8.127, 9.198, 21.53], [9.794, 9.105, 15.746], [8.942, 2.693, 18.594], [4.625, 9.203, 21.536], [3.097, 8.863, 16.988], [1.126, 2.479, 22.941], [3.107, 3.858, 18.149], [9.878, 6.429, 23.288], [1.292, 1.262, 19.323], [9.877, 5.059, 21.82], [2.876, 5.066, 21.825], [4.491, 0.922, 19.215], [4.604, 5.102, 17.474], [6.38, 3.625, 23.359], [6.316, 5.369, 19.692], [2.721, -0.089, 19.647], [6.375, 6.432, 23.287], [1.128, 1.231, 21.354], [8.127, 2.477, 22.937], [1.352, 8.424, 18.042], [9.965, 0.107, 19.687], [9.875, 8.869, 23.346], [8.127, 10.202, 17.734], [8.028, 6.461, 19.222], [9.878, -0.184, 21.829], [4.671, 9.805, 17.99], [8.125, 6.472, 21.332], [10.066, 4.19, 17.85], [9.248, 0.11, 14.835], [6.457, 1.006, 14.649], [0.68, 0.528, 17.467], [8.991, 3.729, 14.026], [2.906, 0.487, 15.932], [2.211, 8.278, 15.353], [10.173, 3.35, 15.927], [8.094, 0.801, 12.137], [8.531, 5.499, 17.356], [5.044, 6.346, 18.76], [1.173, 2.878, 18.048], [7.413, 7.452, 16.09], [10.515, 6.294, 11.192], [2.92, 5.182, 19.715], [1.824, 9.723, 13.941], [1.211, 8.552, 12.196], [4.874, 4.505, 15.325], [8.203, 1.539, 14.418], [4.317, 1.614, 16.098], [4.894, 8.407, 15.716]]}, "run_times": ["melt and quench of 2 cells with the learned potential PET-MAD, 64 runs (164 atoms): 1,967 to 5,320 s each on 4 vCPUs (AMD EPYC, Intel Xeon).", "r²SCAN relaxation, 128 runs (164 atoms): 101 to 835 s each on 16 vCPUs (AMD EPYC, Intel Xeon).", "HSE06 single point, 4 runs (164 atoms): 487 to 615 s each on 16 vCPUs (AMD EPYC)."]}